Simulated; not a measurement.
{"formula": "Ba4Y2Cu5PdO14", "space_group": "Fmmm", "property": "electric field gradients and quadrupole couplings", "method": {"name": "r²SCAN+U (U = 3 eV on Cu)", "program": "dft", "known_error": "In our tests on 74 crystals, none a known magnet or with a U, 83 quadrupole couplings lay typically 10% from the measured ones, but small ones can be far off, and in four salts with nearly degenerate d orbitals Fe's Mössbauer splittings were mostly 1.6 to 3 times too large."}, "notes": ["The gradients are for atoms at rest. Vzz is the tensor's principal value of largest size. A coupling is the size of eQVzz/h, for the isotope's tabulated quadrupole moment Q (Stone, IAEA, INDC(NDS)-0833, 2021). A site's number counts its element's sites in the structure's order.", "The gradients are those of the magnetic state, whose order, uneven filling of the orbitals or slight distortion can give a site a gradient or an asymmetry that the structure's symmetry forbids. Where it makes a site's atoms differ, the largest is given. An NQR line leaves out the hyperfine field of that order, which would split it.", "The remaining notes are on the crystal's structure and ground state.", "r²SCAN+U can choose the wrong magnetic order, or give one to a crystal that really has none."], "caution": "Some of these results are doubtful; see the notes after them.", "structure": {"cell": {"a": 7.685, "b": 7.786, "c": 23.492}, "sites": [["Ba", "16j", 0.25, 0.25, 0.0945], ["Y", "8f", 0.25, 0.25, 0.25], ["Cu", "4a", 0, 0, 0], ["Cu", "8i", 0, 0, 0.1798], ["Cu", "8i", 0, 0, 0.3197], ["Pd", "4b", 0, 0, 0.5], ["O", "8h", 0, 0.242, 0], ["O", "8i", 0, 0, 0.0789], ["O", "8i", 0, 0, 0.417], ["O", "16m", 0, 0.2497, 0.1893], ["O", "16n", 0.2496, 0, 0.1895]], "relaxed_in": "r²SCAN+U (U = 3 eV on Cu)", "starting_structure": "a calculated one from the Alexandria database"}, "values": {"sites": {"Ba": {"Vzz_1e21_V_per_m2": 7.65, "asymmetry": 0.98, "isotope": "137Ba", "quadrupole_coupling_size_MHz": 43.7, "highest_NQR_line_MHz": 25.1}, "Y": {"Vzz_1e21_V_per_m2": -1.59, "asymmetry": 0.98}, "Cu1": {"Vzz_1e21_V_per_m2": -8.36, "asymmetry": 0.6, "Vzz_axis": "along a", "isotope": "63Cu", "quadrupole_coupling_size_MHz": 44.5, "highest_NQR_line_MHz": 23.5}, "Cu2": {"Vzz_1e21_V_per_m2": -8.49, "asymmetry": 0.07, "Vzz_axis": "along c", "isotope": "63Cu", "quadrupole_coupling_size_MHz": 45.2, "highest_NQR_line_MHz": 22.6}, "Cu3": {"Vzz_1e21_V_per_m2": -9.92, "asymmetry": 0.04, "Vzz_axis": "along c", "isotope": "63Cu", "quadrupole_coupling_size_MHz": 52.8, "highest_NQR_line_MHz": 26.4}, "Pd": {"Vzz_1e21_V_per_m2": null}, "O1": {"Vzz_1e21_V_per_m2": 16.0, "asymmetry": 0.01, "isotope": "17O", "quadrupole_coupling_size_MHz": 9.88, "highest_NQR_line_MHz": 2.96}, "O2": {"Vzz_1e21_V_per_m2": 13.9, "asymmetry": 0.22, "isotope": "17O", "quadrupole_coupling_size_MHz": 8.58, "highest_NQR_line_MHz": 2.55}, "O3": {"Vzz_1e21_V_per_m2": 9.27, "asymmetry": 0.09, "isotope": "17O", "quadrupole_coupling_size_MHz": 5.74, "highest_NQR_line_MHz": 1.72}, "O4": {"Vzz_1e21_V_per_m2": 10.2, "asymmetry": 0.24, "isotope": "17O", "quadrupole_coupling_size_MHz": 6.3, "highest_NQR_line_MHz": 1.87}, "O5": {"Vzz_1e21_V_per_m2": 10.2, "asymmetry": 0.22, "isotope": "17O", "quadrupole_coupling_size_MHz": 6.32, "highest_NQR_line_MHz": 1.88}}}, "ground_state": {"method": "r²SCAN+U", "program": "dft", "energy_above_hull_meV_per_atom": 27, "magnetic_order": "ferrimagnetic", "kind_of_order_is_decided_in_this_method": false}, "notes_on_the_results": {"notes": ["In 10²¹ V/m², Vzz comes out as −15.5 (asymmetry 0.65) at Pd. That isn't given as a value, since it's what is left of large parts that cancel, on which our codes have disagreed.", "By Löwdin's projections, Cu1's d orbitals hold 9.26 electrons, and dxy + dx²−y² − (dxz + dyz)/2 − dz² is −0.60, with z along the axis of Vzz; Cu2's d orbitals hold 9.32 electrons, and dxy + dx²−y² − (dxz + dyz)/2 − dz² is −0.53, with z along the axis of Vzz; Cu3's d orbitals hold 9.32 electrons, and dxy + dx²−y² − (dxz + dyz)/2 − dz² is −0.54, with z along the axis of Vzz. These counts move charge from anions to cations, so they compare only between sites with like neighbours, and to about 0.03 electron. A positive imbalance makes Vzz more positive, but uneven p orbitals, which aren't counted, often outweigh it.", "At Ba, Y, O1, O2, O3, O4 and O5, a coarser mesh of k-points may change the gradient by up to a quarter, or by 0.04 × 10²¹ V/m² where it is small.", "Where the asymmetry is near 1, Vzz's sign and axis say little.", "The remaining notes are on the crystal's structure and ground state.", "The magnetic order is undecided, since the lowest states are too close to rank with confidence.", "The electrons with a U may settle in several states, and this is the lowest that a search found in this cell.", "The crystal comes out as a metal with its U, which suits insulators: a U favours moments, and an order of charges or orbitals that would open a gap can be missed."]}, "run_times": {"this_property": ["r²SCAN+U single point with electric field gradients, 2 runs (26 atoms, spin-polarised): 53 s (144 k-points) and 2.5 min (384 k-points) on 16 vCPUs (AMD EPYC).", "r²SCAN+U single point (26 atoms, 400 k-points, spin-polarised): 2.0 min on 16 vCPUs (AMD EPYC).", "Together these used 87 vCPU-minutes."]}}